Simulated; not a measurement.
{"formula": "C", "space_group": "Fmmm", "property": "electric field gradients and quadrupole couplings", "method": {"name": "r²SCAN+rVV10", "program": "dft", "known_error": "In our tests on 74 crystals, 83 quadrupole couplings of various elements lay typically 10% from the measured ones, and within 25% four times in five, though small ones can be far off."}, "notes": ["The gradients are for atoms at rest. Vzz is the tensor's principal value of largest size."], "caution": "The crystal's structure or ground state is in some doubt; see the notes after the results.", "values": {"sites": {"C": {"Vzz_1e21_V_per_m2": 2.5, "asymmetry": 0.0, "Vzz_axis": "along c"}}}, "structure": {"cell": {"a": 2.456, "b": 4.251, "c": 6.738}, "sites": [["C", "8h", 0, 0.1667, 0]], "relaxed_in": "r²SCAN+rVV10", "starting_structure": "a calculated one from the Alexandria database"}, "ground_state": {"method": "r²SCAN+rVV10", "program": "dft", "energy_above_hull_meV_per_atom": 0, "magnetic_order": "none"}, "notes_on_the_results": {"notes": ["By Löwdin's projections, C's p orbital along the axis of Vzz holds 0.99 electrons, and the two across it 1.03 each on average. These counts move charge from anions to cations, so they compare only between sites with like neighbours, and to about 0.03 electron. In our tests an imbalance of under 0.2 electron followed the gradient poorly.", "The remaining notes are on the crystal's structure and ground state.", "The crystal's relaxation moved far from the starting structure."]}, "run_times": {"this_property": ["r²SCAN+rVV10 single point with electric field gradients (2 atoms, 58,956 k-points): 10 s on 16 vCPUs (AMD EPYC).", "r²SCAN+rVV10 single point with electric field gradients (2 atoms, 24,000 k-points): 12 s on 4 vCPUs (AMD EPYC).", "r²SCAN+rVV10 single point (2 atoms, 12,000 k-points): 11 s on 4 vCPUs (AMD EPYC).", "Together these used 4.2 vCPU-minutes."]}}